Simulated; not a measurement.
{"formula": "NdBr3", "space_group": "Cmcm", "property": "phonon spectrum", "method": {"name": "harmonic phonons by finite displacements in r²SCAN+rVV10", "program": "Our DFT code for the forces and phonopy 4.13 for the interpolation, with our own scripts for the force constants and sums", "known_error": "In our tests of r²SCAN on insulators without moments, the highest optical frequency at Γ, without any longitudinal shift, was typically 1.3% from the measured one (91 crystals) and the entropy at 298 K 1.2% (62), with nine in ten within about 6 and 4%, but one soft polar mode was 30% too low."}, "notes": ["The force constants are from frozen waves at 6 distinct wavevectors, on a superlattice that is at least 8 Å across.", "The LO–TO splitting is from Born charges and ε∞ found by perturbation theory in our DFT code with r²SCAN.", "The optical frequencies at Γ are without the shift of the longitudinal modes.", "The sums over the modes are given whether or not the crystal survives to each temperature, and leave out anharmonicity and thermal expansion.", "The sums also lack the part of the 4f electrons that are held in the core.", "An instability between the calculated wavevectors could be missed, as could a weak one to a uniform strain.", "The Debye temperature is that of a Debye spectrum with the same mean frequency, and can lie far from the usual one, which rests on the sound waves.", "The dispersion's lines are in the reciprocal axes of the conventional cell, and run from Γ up to the wave that doubles the primitive cell. A point with * is interpolated, which is least sure for the lowest branches, and can make a real mode imaginary. At ζ = 0 the longitudinal modes have their shift for that direction. On a superlattice under 10 Å across, a low mode with * can be off by half or more, as one was in our test of HfVGe.", "Wavevectors q are in the reciprocal axes of the conventional cell. After ≡ comes the shortest equivalent one.", "Our tests of these vibrations against measurement had no crystal with a partly filled 4f shell in the core.", "The remaining notes are on the crystal's structure and ground state.", "Nd is calculated as trivalent, with its 4f electrons held in the core, so their moment and levels are left out. Its PAW file is pslibrary's, regenerated with an added f projector that was set by agreement with VASP.", "The gap in r²SCAN+rVV10 is usually too narrow, but the 4f levels that are left out, above all Pr's and Tb's, can really lie inside a wide gap, and make the real one narrower still."], "caution": "Some of these results are doubtful; see the notes after them.", "structure": {"cell": {"a": 4.113, "b": 12.658, "c": 9.165}, "sites": [["Nd", "4c", 0, 0.2433, 0.25], ["Br", "4c", 0, 0.5801, 0.25], ["Br", "8f", 0, 0.1447, 0.5648]], "relaxed_in": "r²SCAN+rVV10", "starting_structure": "a calculated one from the Materials Project"}, "values": {"has_imaginary_modes": false, "highest_frequency_cm-1": 197, "optical_frequencies_at_gamma_cm-1": [55, 66, 70, 79, 88, 93, 93, 111, 116, 117, 120, 124, 132, 136, 142, 146, 155, 166, 167, 169, 172], "highest_longitudinal_frequency_at_gamma_cm-1": 197, "frequencies_at_zone_boundary_cm-1": {"q = (1, 0, 0) ≡ (0, 1, 0)": [21, 26, 40, 54, 68, 68, 74, 88, 88, 97, 106, 109, 115, 117, 118, 132, 134, 145, 149, 158, 163, 169, 175, 197], "q = (0, 0, 1/2)": [27, 27, 39, 39, 64, 64, 86, 86, 104, 104, 106, 106, 116, 116, 132, 132, 138, 138, 157, 157, 168, 168, 182, 182], "q = (1, 0, 1/2) ≡ (0, 1, 1/2)": [38, 38, 45, 45, 65, 65, 82, 82, 100, 100, 104, 104, 111, 111, 130, 130, 141, 141, 151, 151, 172, 172, 184, 184], "q = (1/2, 1/2, 1/2)": [47, 47, 73, 73, 77, 77, 91, 91, 94, 94, 118, 118, 119, 119, 132, 132, 138, 138, 152, 152, 154, 154, 182, 182], "q = (1/2, 1/2, 0)": [49, 51, 63, 69, 82, 83, 94, 94, 99, 100, 118, 119, 121, 122, 128, 128, 135, 138, 139, 139, 160, 160, 182, 184]}, "dispersion_cm-1": {"(ζ, 0, 0)": {"ζ = 0": [0, 0, 0, 55, 66, 70, 79, 88, 93, 93, 111, 115, 117, 121, 124, 136, 142, 146, 155, 166, 167, 169, 172, 197], "ζ = 1/4*": [34, 46, 56, 70, 73, 79, 82, 88, 95, 96, 110, 112, 116, 120, 128, 138, 140, 142, 151, 155, 163, 164, 167, 196], "ζ = 1/2*": [46, 53, 63, 69, 82, 83, 93, 95, 98, 102, 118, 119, 121, 122, 126, 130, 137, 137, 138, 140, 157, 162, 181, 185], "ζ = 3/4*": [40, 49, 52, 74, 74, 75, 83, 86, 91, 92, 114, 115, 120, 124, 131, 134, 140, 142, 148, 157, 164, 165, 170, 174], "ζ = 1": [21, 26, 40, 54, 68, 68, 74, 88, 88, 97, 106, 109, 115, 117, 118, 132, 134, 145, 149, 158, 163, 169, 175, 197]}, "(0, ζ, 0)": {"ζ = 0": [0, 0, 0, 55, 66, 70, 79, 88, 93, 93, 111, 115, 117, 120, 125, 132, 136, 142, 146, 155, 167, 167, 169, 196], "ζ = 1/4*": [8, 9, 14, 55, 66, 69, 78, 88, 92, 94, 110, 116, 117, 119, 122, 132, 136, 143, 146, 155, 167, 167, 170, 196], "ζ = 1/2*": [15, 18, 27, 55, 67, 68, 77, 88, 91, 96, 108, 116, 116, 117, 118, 133, 135, 144, 147, 157, 165, 168, 172, 196], "ζ = 3/4*": [19, 24, 36, 54, 68, 68, 75, 88, 89, 97, 106, 111, 116, 117, 117, 133, 133, 145, 148, 157, 163, 169, 174, 197], "ζ = 1": [21, 26, 40, 54, 68, 68, 74, 88, 88, 97, 106, 109, 115, 117, 118, 132, 134, 145, 149, 158, 163, 169, 175, 197]}, "(0, 0, ζ)": {"ζ = 0": [0, 0, 0, 55, 66, 70, 79, 88, 93, 107, 111, 115, 117, 120, 124, 132, 136, 142, 155, 166, 167, 169, 172, 187], "ζ = 1/8*": [6, 10, 17, 52, 63, 71, 82, 90, 91, 106, 111, 114, 116, 120, 125, 132, 136, 142, 155, 164, 168, 171, 172, 187], "ζ = 1/4*": [12, 20, 32, 45, 56, 75, 85, 86, 95, 104, 112, 112, 113, 119, 127, 134, 135, 141, 155, 161, 168, 171, 175, 186], "ζ = 3/8*": [19, 30, 35, 48, 50, 76, 81, 88, 100, 103, 109, 109, 114, 118, 129, 134, 136, 140, 156, 159, 168, 170, 179, 184], "ζ = 1/2": [27, 27, 39, 39, 64, 64, 86, 86, 104, 104, 106, 106, 116, 116, 132, 132, 138, 138, 157, 157, 168, 168, 182, 182]}}, "density_of_states": {"bin_width_cm-1": 10, "percent_of_modes": [0, 0, 1, 3, 5, 4, 4, 6, 9, 9, 3, 10, 8, 11, 5, 7, 7, 4, 3, 1]}, "mean_frequency_cm-1": 113, "mean_frequency_by_element_cm-1": {"Nd": 109, "Br": 114}, "debye_temperature_of_the_mean_frequency_K": 216, "widest_gap_cm-1": 0, "zero_point_energy_meV_per_atom": 21.0, "vibrational_free_energy_meV_per_atom": {"50 K": 20, "100 K": 13, "200 K": -14, "298 K": -53, "600 K": -216, "1000 K": -493}, "vibrational_entropy_J_per_K_mol_atoms": {"50 K": 6.8, "100 K": 17.9, "200 K": 33.1, "298 K": 42.7, "600 K": 59.9, "1000 K": 72.6}, "isochoric_heat_capacity_J_per_K_mol_atoms": {"50 K": 11.7, "100 K": 19.8, "200 K": 23.5, "298 K": 24.3, "600 K": 24.8, "1000 K": 24.9}, "isochoric_specific_heat_at_298_K_J_per_g_K": 0.253, "mean_on_site_force_constant_N_per_m": {"Nd": 124, "Br": 68}, "rms_displacement_along_one_axis_at_298_K_Å": {"Nd": 0.109, "Br": 0.118}, "rms_displacement_along_one_axis_at_0_K_Å": {"Nd": 0.038, "Br": 0.047}, "rms_displacement_by_axis_at_298_K_Å": {"Nd": {"a": 0.087, "b": 0.133, "c": 0.102}, "Br": {"a": 0.115, "b": 0.124, "c": 0.116}}}, "measured": ["Measured: heat capacity 99.1 J/(mol K) (298.15 K).", "Measured: standard entropy 194.1 J/(mol K) (298.15 K)."], "ground_state": {"method": "r²SCAN+rVV10", "program": "our DFT code", "energy_above_hull_meV_per_atom": 0, "magnetic_order_without_4f_moments": "none"}, "notes_on_the_results": {"notes": ["The zone's boundary is listed only where a wave doubles the cell. The softest mode there has 60% of its kinetic energy on Br and 40% on Nd, and moves the atoms mostly along c.", "The spectrum has no gap wider than 6 cm⁻¹.", "The displacements are rough, since they rest on long waves that slide layers, chains or molecules past one another."]}, "run_times": {"this_property": ["Our DFT code, r²SCAN+rVV10 single point, 9 runs (8 atoms, 96 k-points): 12 to 30 s each on 4 vCPUs (AMD EPYC), summing to 3.6 min.", "Our DFT code, r²SCAN+rVV10 single point, 25 runs (16 atoms, 48 k-points): 12 to 23 s each on 16 vCPUs (AMD EPYC), summing to 7.0 min.", "Our DFT code, r²SCAN DFPT permittivity and Born charges with their ground state (8 atoms, 48 k-points, 192-point k-mesh for the field's response in a reduced basis, 320-point k-mesh for the sum of the electric susceptibility): 61 s on 16 vCPUs (AMD EPYC).", "phonopy, phonon spectrum and thermal properties from given force constants (8 atoms): 2 s on 4 vCPUs (Intel Xeon).", "phonopy, phonon density of states from given force constants (8 atoms): 2 s on 4 vCPUs (Intel Xeon).", "phonopy, phonon dispersion from given force constants (8 atoms): 2 s on 4 vCPUs (Intel Xeon).", "Together these used 2.4 vCPU-hours."]}}